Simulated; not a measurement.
{"material": "amorphous Zn₅₃Ga₃₅Hf₁₂ oxide", "family": "amorphous oxide semiconductors", "design": {"base": "Zn", "second": "Hf", "second_percent": 12, "third": "Ga", "third_percent": 35, "fourth": null, "fourth_percent": 0}, "nominal_atomic_percent": {"Ga": 15.25, "Hf": 5.23, "O": 56.43, "Zn": 23.09}, "method": "One cell of this glass, which learned potentials quenched from the melt and DFT then relaxed. One cell's values scatter about the glass's. Springs kept the hot anions from pairing. So fast a quench leaves more disorder than a real glass has, and the composition may really crystallise or unmix. VASP then calculated the cells in r²SCAN+rVV10 at one k-point, without spin. A cell counts as relaxed if no force is over 0.15 eV/Å. A learned potential proposes how the ions follow a strain or a field, and directions in which it slides are pinned. That can leave one cell's modulus a fifth too high. The moduli are Voigt's averages, an upper bound. Neighbours are counted within 1.32 times the cation's usual distance to its three nearest anions, and their means are over the cations. The mean bond length averages each kind of bond's median. The formation energy is from the elements' crystals and molecules, whose runs had their own cutoff and k-meshes, with no correction. The electrons' responses are plain r²SCAN's. The spectrum is of independent electrons on a finer mesh, with the empty bands raised by HSE06's shift. Tauc's line is fitted where α is 30,000 to 200,000 per cm, and no gap is given where it ends well below the cells' lowest transitions. The index is at 633 nm, from ε∞ in a finite field, with that spectrum's dispersion.", "check_against_measurements": {"summary": "Against measurements on dense films and bulk glasses of oxides and oxynitrides, this method's mean error, and its root-mean-square error in a change, were: density 1% low and 5% (45 cases); Young's modulus 18% low and 21% (29 cases); index 1% high and 3% (34 cases); dielectric constant κ 3% low and 37% (76 cases); Tauc gap 13% low and 23% (31 cases, and 1 with no value). Over amorphous materials of all sorts, they were 1% high and 2% for 50 bond lengths, and 1% high and 13% for 53 coordination numbers. No formation energy or thermal conductivity was compared.", "properties": {"density": {"bar": "met", "least_change_taken_as_resolved": "12%"}, "Young's modulus": {"bar": "missed, with an error in a change of 21% (23% among films), against a bar of 11% and 64% for predicting no change", "least_change_taken_as_resolved": "26%"}, "refractive index": {"bar": "missed, with an error in a change of 4.1% among films, against a bar of 3.5% and 19% for predicting no change", "least_change_taken_as_resolved": "7%"}, "dielectric constant κ": {"bar": "missed, with an error in a change of 37% (45% among films), against a bar of 15% and 90% for predicting no change", "least_change_taken_as_resolved": "57%"}, "mean bond length": {"bar": "missed, with an error in a change of 2.7% among films, against a bar of 2% and 22% for predicting no change", "least_change_taken_as_resolved": "4%"}, "mean coordination number": {"bar": "missed, with an error in a change of 13% (15% among films), against a bar of 10% and 69% for predicting no change", "least_change_taken_as_resolved": "17%"}}}, "atoms_in_the_cell": {"Ga": 14, "Hf": 6, "O": 56, "Zn": 23}, "density_g_per_cm3": 6.252, "youngs_modulus_gpa": 110.055, "mean_coordination": 4.581, "mean_bond_length_angstrom": 1.974, "formation_energy_ev_per_atom": -2.115, "bulk_modulus_gpa": 111.346, "shear_modulus_gpa": 41.211, "failures": [], "structure_from_the_learned_potential": {"cubic_cell_side_angstrom": 10.596, "positions_angstrom": {"Ga": [[0.826, 5.158, 5.598], [6.914, 8.978, 6.711], [5.804, 4.523, 1.883], [6.471, 9.83, 9.615], [10.019, 10.179, 4.046], [3.186, 6.596, 1.155], [8.73, 3.993, 2.11], [3.734, 0.912, 9.967], [8.076, 1.644, 4.179], [8.556, 9.878, 1.387], [9.468, 6.882, 2.888], [1.607, 3.264, 10.53], [9.822, 7.882, 5.798], [2.489, 5.656, 8.64]], "Hf": [[2.228, 0.035, 4.92], [6.543, 7.447, 1.391], [3.654, 7.553, 6.471], [9.287, 1.422, 10.012], [5.18, 2.472, 4.715], [3.556, 5.39, 3.961]], "O": [[0.428, 9.194, 5.299], [0.228, 7.921, 10.155], [1.713, 4.519, 7.319], [7.39, 0.334, 0.273], [5.63, 8.333, 10.288], [5.22, 0.426, 8.915], [9.786, 7.35, 7.503], [3.774, 5.776, 10.191], [9.744, 5.502, 1.708], [6.134, 3.988, 8.537], [1.272, 5.0, 9.962], [9.856, 4.424, 6.347], [6.139, 10.346, 5.739], [6.739, 5.619, 0.525], [8.225, 8.259, 0.688], [5.755, 3.156, 0.635], [4.199, 5.864, 7.694], [3.228, 9.513, 6.359], [8.074, 1.829, 8.447], [4.676, 1.982, 6.676], [8.671, 2.97, 0.583], [4.352, 4.177, 5.504], [0.358, 2.432, 9.374], [2.172, 6.159, 2.608], [5.455, 8.098, 7.372], [3.624, 1.273, 4.13], [7.257, 5.564, 6.108], [0.794, 0.756, 3.647], [1.828, 1.408, 6.451], [9.097, 0.652, 5.351], [9.116, 5.052, 9.139], [2.343, 10.511, 9.392], [8.399, 10.406, 3.123], [6.397, 1.428, 3.296], [7.658, 7.065, 3.063], [2.241, 6.496, 5.319], [5.713, 9.047, 2.406], [10.426, 8.493, 2.744], [7.732, 9.474, 8.296], [4.783, 6.792, 4.88], [3.197, 2.69, 9.712], [4.779, 6.17, 2.203], [10.096, 0.051, 0.722], [7.194, 4.308, 3.096], [7.101, 2.652, 5.528], [2.705, 8.369, 0.809], [4.178, 0.706, 1.17], [1.794, 3.985, 4.512], [2.753, 9.19, 3.58], [1.65, 2.8, 1.671], [9.348, 2.967, 3.576], [4.417, 3.663, 3.03], [2.336, 7.434, 8.1], [8.03, 8.298, 5.439], [10.239, 6.478, 4.59], [10.117, 0.012, 8.525]], "Zn": [[8.303, 4.181, 5.126], [10.542, 3.989, 8.196], [6.388, 9.965, 3.886], [5.097, 6.984, 9.067], [2.039, 8.637, 9.495], [0.725, 2.71, 3.438], [8.635, 5.804, 7.439], [6.364, 2.236, 7.68], [4.58, 0.081, 7.014], [6.097, 1.417, 1.354], [6.735, 6.831, 4.714], [1.231, 0.831, 8.129], [5.62, 4.879, 6.855], [9.622, 8.726, 8.864], [1.527, 7.716, 3.733], [0.692, 9.053, 1.078], [3.858, 9.492, 2.039], [7.533, 4.219, 9.949], [2.778, 3.088, 6.402], [8.877, 0.621, 7.165], [3.315, 2.106, 2.299], [4.675, 3.949, 9.809], [10.226, 6.075, 10.435]]}}, "structure_relaxed_by_dft": {"cubic_cell_side_angstrom": 10.57, "positions_angstrom": {"Ga": [[0.824, 5.123, 5.584], [6.893, 8.957, 6.688], [5.789, 4.509, 1.874], [6.462, 9.808, 9.596], [9.993, 10.13, 4.039], [3.152, 6.579, 1.141], [8.714, 3.981, 2.112], [3.733, 0.92, 9.94], [8.068, 1.627, 4.184], [8.563, 9.819, 1.388], [9.454, 6.864, 2.883], [1.598, 3.266, 10.502], [9.803, 7.857, 5.811], [2.47, 5.641, 8.613]], "Hf": [[2.213, 0.039, 4.916], [6.515, 7.425, 1.374], [3.63, 7.54, 6.444], [9.269, 1.397, 9.998], [5.163, 2.467, 4.691], [3.542, 5.376, 3.934]], "O": [[0.454, 9.159, 5.303], [0.246, 7.907, 10.162], [1.697, 4.493, 7.304], [7.396, 0.325, 0.276], [5.604, 8.314, 10.264], [5.219, 0.44, 8.889], [9.748, 7.323, 7.516], [3.776, 5.763, 10.157], [9.734, 5.483, 1.707], [6.131, 4.001, 8.496], [1.274, 5.011, 9.963], [9.813, 4.404, 6.326], [6.116, 10.336, 5.724], [6.729, 5.595, 0.525], [8.203, 8.223, 0.629], [5.758, 3.138, 0.615], [4.173, 5.854, 7.653], [3.218, 9.502, 6.353], [8.061, 1.833, 8.436], [4.641, 2.003, 6.66], [8.664, 2.944, 0.595], [4.342, 4.178, 5.469], [0.356, 2.425, 9.345], [2.137, 6.146, 2.6], [5.436, 8.072, 7.358], [3.62, 1.265, 4.117], [7.238, 5.576, 6.084], [0.79, 0.739, 3.622], [1.796, 1.41, 6.423], [9.09, 0.634, 5.358], [9.09, 5.028, 9.128], [2.327, 10.497, 9.386], [8.363, 10.379, 3.118], [6.385, 1.439, 3.285], [7.644, 7.072, 3.036], [2.237, 6.468, 5.309], [5.709, 9.022, 2.398], [10.38, 8.497, 2.74], [7.72, 9.454, 8.272], [4.765, 6.788, 4.851], [3.19, 2.695, 9.668], [4.757, 6.161, 2.192], [10.103, 0.052, 0.742], [7.176, 4.319, 3.111], [7.08, 2.639, 5.535], [2.698, 8.366, 0.803], [4.179, 0.699, 1.168], [1.805, 3.968, 4.487], [2.751, 9.159, 3.584], [1.647, 2.788, 1.669], [9.327, 2.954, 3.581], [4.408, 3.652, 3.005], [2.304, 7.417, 8.054], [8.02, 8.292, 5.413], [10.225, 6.461, 4.583], [10.093, 10.562, 8.529]], "Zn": [[8.265, 4.18, 5.103], [10.489, 3.955, 8.16], [6.39, 9.943, 3.874], [5.07, 6.966, 9.036], [2.019, 8.627, 9.443], [0.729, 2.694, 3.435], [8.591, 5.779, 7.436], [6.378, 2.26, 7.619], [4.566, 0.1, 7.004], [6.103, 1.402, 1.347], [6.708, 6.827, 4.679], [1.221, 0.841, 8.114], [5.599, 4.886, 6.817], [9.57, 8.684, 8.902], [1.511, 7.694, 3.746], [0.753, 9.063, 1.098], [3.855, 9.471, 2.042], [7.511, 4.177, 9.926], [2.791, 3.077, 6.412], [8.843, 0.582, 7.171], [3.307, 2.088, 2.29], [4.674, 3.947, 9.767], [10.192, 6.07, 10.41]]}}, "run_times": ["melt and quench on the learned potential PET-MAD-S 1.6 (with VASP's single points, to correct its pressure), 6 runs (99 to 103 atoms): 2,097 to 2,836 s each on 16 vCPUs (AMD EPYC, Intel Xeon).", "r²SCAN+rVV10 relaxation in VASP, 6 runs (99 to 103 atoms): 746 to 2,600 s each on 16 vCPUs (AMD EPYC, Intel Xeon).", "r²SCAN response to a field in VASP, 4 runs (99 to 103 atoms): 2,226 to 3,341 s each on 16 vCPUs (AMD EPYC).", "r²SCAN+rVV10 force constants in VASP, 4 runs (99 to 103 atoms): 1,080 to 1,749 s each on 16 vCPUs (AMD EPYC, Intel Xeon).", "r²SCAN+rVV10 elastic constants in VASP, 6 runs (99 to 103 atoms): 1,947 to 4,808 s each on 16 vCPUs (AMD EPYC, Intel Xeon).", "HSE06 levels in VASP, 4 runs (99 to 103 atoms): 240 to 379 s each on 16 vCPUs (AMD EPYC, Intel Xeon).", "r²SCAN optical spectrum in VASP, 4 runs (99 to 103 atoms): 1,203 to 1,965 s each on 16 vCPUs (AMD EPYC)."]}